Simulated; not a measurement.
{"formula": "YWO4", "space_group": "Cmmm", "property": "Bader charges", "method": {"name": "r²SCAN+U (U = 3 eV on W), with Bader's analysis of the density", "program": "our DFT code", "known_error": "In our tests on over 100 crystals, our DFT code's and VASP's mean charges of an element differed by 0.01 e in the median, and by about 0.3 e at most, in perchlorates, where our DFT code's match a calculation with all the electrons."}, "notes": ["A Bader charge is not an oxidation state: in a salt it's usually smaller, and in an alloy it also counts how the atoms share the space.", "Our own script averages the atoms' charges, and gives any maximum of the density on a bond between two like atoms of a non-metal or metalloid to those atoms.", "The values leave out spin–orbit coupling.", "The remaining notes are on the crystal's structure and ground state.", "The gap in r²SCAN+U may be too narrow, but a U on Mo or W can also open a gap in a crystal that is really a metal.", "The magnetic orders were compared without spin–orbit coupling, which is strong on W, and can change which is lowest.", "r²SCAN+U can choose the wrong magnetic order, or give one to a crystal that really has none.", "A U can give moments to a compound with one d electron that really has none, as it does the metal SrVO₃, and VO₂, whose ions really pair."], "caution": "The crystal's structure or ground state is in some doubt; see the notes after the results.", "structure": {"cell": {"a": 6.79, "b": 6.983, "c": 3.308}, "sites": [["Y", "2a", 0, 0, 0], ["W", "2c", 0.5, 0, 0.5], ["O", "4h", 0.2215, 0, 0.5], ["O", "4i", 0, 0.3241, 0]], "relaxed_in": "r²SCAN+U (U = 3 eV on W)", "starting_structure": "a calculated one from the Alexandria database"}, "values": {"mean_charges_e": {"Y": 2.29, "W": 2.89, "O": -1.29}, "mean_basin_volumes_Å3": {"Y": 12.2, "W": 10.5, "O": 13.9}}, "ground_state": {"method": "r²SCAN+U", "program": "our DFT code", "energy_above_hull_meV_per_atom": 74, "magnetic_order": "antiferromagnetic"}, "notes_on_the_results": {"notes": ["The remaining notes are on the crystal's structure and ground state.", "One compound that might be among its lowest competing phases, W₈O₂₁ (from the Materials Project, space group Pbam, with 116 atoms in its primitive cell), went uncalculated, so the energy above the hull may be too low.", "Another structure of this formula, one built by analogy in space group P2/c, lies 70 meV per atom below the crystal.", "A U works against bonds between atoms of Mo or W, and favours moments in their place: in our tests with r²SCAN, it removed the pairs of MoO₂'s measured structure, and took the real La₂Mo₂O₇ from 9 to 67 meV per atom above the hull. Here such atoms have moments and lie near enough to bond, so those moments, the structure and any gap may be false, and the crystal may seem more stable than it is."]}, "run_times": {"this_property": ["Our DFT code, r²SCAN+U single point with Bader charges (24 atoms, 128 k-points, spin-polarised): 30 s on 16 vCPUs (AMD EPYC)."]}}